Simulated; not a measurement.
{"formula": "Nd2ThPN5", "space_group": "I4/mcm", "property": "effective masses", "method": {"name": "r²SCAN without spin–orbit coupling or phonons, as the bare bands' conductivity masses, averaged over each edge's carriers at 300 K", "program": "Our DFT code and BoltzTraP2 26.3.1", "known_error": "We have no test on the bands of thorium, whose masses depend strongly on the functional."}, "notes": ["A carrier's mass is the harmonic mean over directions.", "The distance to the next band is the least at one k-point, among the states within 0.1 eV of the edge.", "Real 4f levels, which are left out, can lie within the gap, and then take the place of a band edge.", "In reality an actinide's 5f bands are much changed by spin–orbit coupling and by correlation, which are left out, so the figures for any edge that is made of them are only a rough guide.", "Coordinates of k are in the reciprocal axes of the conventional cell.", "The remaining notes are on the crystal's structure and ground state.", "Nd is calculated as trivalent, with its 4f electrons held in the core, so their moment and levels are left out. Its PAW file is pslibrary's, regenerated with an added f projector that was set by agreement with VASP.", "The gap in r²SCAN is typically 20 to 30% too narrow, by our tests.", "The ground state's values with spin–orbit coupling are our DFT code's without it, plus the changes that VASP finds in r²SCAN, since our DFT code can't add it with our PAW files that hold 4f electrons in the core."], "structure": {"cell": {"a": 6.686, "c": 10.829}, "sites": [["Nd", "8h", 0.1748, 0.6748, 0], ["Th", "4a", 0, 0, 0.25], ["P", "4b", 0, 0.5, 0.25], ["N", "4c", 0, 0, 0], ["N", "16l", 0.1376, 0.6376, 0.3429]], "relaxed_in": "r²SCAN", "starting_structure": "a calculated one from the Alexandria database"}, "values": {"electron_mass_mₑ": 0.94, "electron_masses_by_direction_mₑ": {"in the ab plane": 1.4, "along c": 0.58}, "electron_density_of_states_mass_mₑ": 1.0, "effective_density_of_conduction_states_at_300_K_per_cm3": 2.6e+19, "conduction_bottom_at": "zone-boundary point k = (0, 0, 1)", "distance_to_the_next_conduction_band_eV": 0.52, "hole_mass_mₑ": 0.76, "hole_masses_by_direction_mₑ": {"in the ab plane": 0.69, "along c": 0.95}, "hole_density_of_states_mass_mₑ": 2.3, "effective_density_of_valence_states_at_300_K_per_cm3": 8.7e+19, "valence_top_at": "zone-boundary point k = (0.5, 0.5, 0)", "distance_to_the_next_valence_band_eV": 0.0}, "ground_state": {"method": "r²SCAN", "program": "our DFT code", "energy_above_hull_meV_per_atom": 11, "magnetic_order_without_4f_moments": "none"}, "run_times": {"this_property": ["Our DFT code, r²SCAN single point with band energies (18 atoms, 75 k-points, bands at 30 k-points): 10 s on 4 vCPUs (AMD EPYC).", "Our DFT code, r²SCAN single point with band energies, 5 runs (18 atoms, 75 k-points): from 10 s (bands at 248 k-points) to 16 s (bands at 320 k-points) on 16 vCPUs (AMD EPYC), summing to 63 s.", "BoltzTraP2, band interpolation and Boltzmann transport (18 atoms, 4 bands, 668 irreducible k-points): 15 s on 4 vCPUs (AMD EPYC).", "Together these used 18 vCPU-minutes."]}}